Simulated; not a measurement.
{"formula": "RbAgPuCl5", "space_group": "C2/c", "property": "Bader charges", "method": {"name": "r²SCAN+U (U = 1 eV on Pu), with Bader's analysis of the density", "program": "our DFT code", "known_error": "In our tests on over 100 crystals, our DFT code's and VASP's mean charges of an element differed by 0.01 e in the median, and by about 0.3 e at most, in perchlorates, where our DFT code's match a calculation with all the electrons."}, "notes": ["A Bader charge is not an oxidation state: in a salt it's usually smaller, and in an alloy it also counts how the atoms share the space.", "Our own script averages the atoms' charges, and gives any maximum of the density on a bond between two like atoms of a non-metal or metalloid to those atoms.", "The values leave out spin–orbit coupling.", "The remaining notes are on the crystal's structure and ground state.", "With spin–orbit coupling a gap in r²SCAN+U is usually too narrow, so it needn't be nearer the real one than the gap without.", "r²SCAN+U can choose the wrong magnetic order, or give one to a crystal that really has none."], "caution": "The crystal's structure or ground state is in some doubt; see the notes after the results.", "values": {"mean_charges_e": {"Rb": 0.89, "Ag": 0.61, "Pu": 2.07, "Cl": -0.71}, "mean_basin_volumes_Å3": {"Rb": 30.0, "Ag": 24.6, "Pu": 20.6, "Cl": 35.3}}, "structure": {"cell": {"a": 8.907, "b": 12.368, "c": 10.256, "beta": 111.14}, "sites": [["Rb", "4e", 0, 0.3499, 0.25], ["Ag", "4e", 0, 0.6862, 0.25], ["Pu", "4a", 0, 0, 0], ["Cl", "4e", 0, 0.0828, 0.25], ["Cl", "8f", 0.1132, 0.1999, 0.5973], ["Cl", "8f", 0.1899, 0.4387, 0.9447]], "relaxed_in": "r²SCAN+U (U = 1 eV on Pu)", "starting_structure": "a calculated one from the Alexandria database"}, "ground_state": {"method": "r²SCAN+U", "program": "our DFT code", "energy_above_hull_meV_per_atom": 45, "magnetic_order": "ferromagnetic", "kind_of_order_is_decided_in_this_method": false}, "notes_on_the_results": {"notes": ["The basins leave out 4% of the cell, where the density is under 0.001 electrons per bohr³.", "The remaining notes are on the crystal's structure and ground state.", "The ground state's moments on plutonium are the spins alone, without the orbital moments that spin–orbit coupling brings. The real moments on plutonium, and their order, may be quite different, or they may vanish.", "The magnetic order is undecided, since the lowest states are too close to rank with confidence."]}, "run_times": {"this_property": ["Our DFT code, r²SCAN+U single point with Bader charges (16 atoms, 96 k-points, spin-polarised): 40 s on 16 vCPUs (AMD EPYC)."]}}